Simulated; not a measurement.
{"material": "amorphous Hf₈₉Ta₁₁ oxide", "nominal_atomic_percent": {"Hf": 29.13, "O": 67.27, "Ta": 3.6}, "how_its_cells_were_made": "The learned potential PET-MAD-S 1.6 cooled 6 melts of about 100 atoms (starting temperature 4100 to 4400 K) at 91 to 97 K/ps, with its pressure corrected to DFT's, to 45% of their starting temperature, and then to 300 K in a few ps. VASP, in r²SCAN+rVV10 without spin, then relaxed each glass's atoms and volume at 0 K. Springs kept the hot anions from pairing. So fast a quench leaves more disorder than a real glass has, and the composition may really crystallise or unmix.", "cells": 6, "density": {"method": "The volume that VASP's r²SCAN+rVV10 gave after the learned potential's quench.", "known_error": "It was 4% from the measured density (root mean square) in 45 oxide glasses and dense films.", "g_per_cm3": 9.35}, "thermal_conductivity": {"method": "Calculated by the harmonic theory of Allen and Feldman, in r²SCAN+rVV10 without spin, by our plane-wave PAW DFT code. That relaxed each cell's atoms again at its volume, to 0.003 eV/Å, and found its force constants by perturbation theory, at 500 eV and Γ. They were interpolated to 4×4×4 wavevectors, with the long-ranged forces of the Born charges. A mode's diffusivity sums its couplings to the others by the heat flux, and we gave that sum's delta function a Gaussian's standard deviation of 1.1 to 1.2 meV, which is four spacings of the lower half of the modes. The modes have Bose–Einstein statistics, and the structure is frozen at every temperature. Anharmonicity, the long free paths of sound waves, any electrons' heat and a film's interfaces are left out.", "known_error": "It usually reads low, and it failed its check on films. For about 55 bulk oxide glasses at room temperature, it gave a median 0.8 of the measured value, and 0.65 to 1.1 for eight in ten. About a quarter of those were measured as diffusivities, which we multiplied by our own heat capacities. For 19 oxide and nitride films the median was 0.8 too, but that range was 0.5 to 1.6, and it predicted the changes between one laboratory's films no better than assuming none. In–Zn and In–Ga–Zn oxides read 0.45 to 0.75, and no oxide of Hf or Zr could be checked. Other temperatures are nearly unchecked, and the cold values can be much lower still, as Si₃N₄'s was at 100 K.", "numerical_tests": "In tests on three to fourteen oxide cells each, other k-points, a higher cutoff or HSE06 moved the value at 300 K by under 2%. Twice the atoms moved Al₂O₃'s by 2%, and SiO₂'s by −1 ± 8%. VASP's force constants, with our own sum, agreed within 3% in two cells.", "at_300_k_w_per_m_k": 0.847, "its_standard_error_over_the_cells": 0.01, "by_cell_at_300_k_w_per_m_k": {"1": 0.852, "2": 0.852, "3": 0.813, "4": 0.904, "5": 0.848, "6": 0.81}, "thermal_diffusivity_at_300_k_mm2_per_s": 0.333, "by_temperature_w_per_m_k": {"100 K": 0.41, "150 K": 0.568, "200 K": 0.69, "250 K": 0.781, "300 K": 0.847, "400 K": 0.93, "500 K": 0.976, "600 K": 1.0}}, "minimum_thermal_conductivity": {"method": "Cahill and Pohl's formula, for comparison, with the speeds of sound from Voigt's averages of VASP's r²SCAN+rVV10 elastic constants. For those a learned potential proposed how the ions follow a strain.", "known_error": "For about 75 oxides and nitrides, the value at 300 K was a median 1.0 times the measured one, and 0.7 to 1.6 for eight in ten. Such cells' Young's moduli average about a fifth under the measured ones, so the speeds are probably a tenth low.", "longitudinal_and_transverse_speeds_km_per_s": [4.68, 2.4], "at_300_k_w_per_m_k": 0.9, "at_high_temperature_w_per_m_k": 0.99}, "thermodynamics": {"method": "Our harmonic sums over the same r²SCAN+rVV10 modes of our DFT code, at constant volume.", "known_error": "They weren't checked against measurements. They leave out anharmonicity, expansion, the glass transition and the configurational entropy.", "heat_capacity_j_per_g_k": {"100 K": 0.116, "150 K": 0.171, "200 K": 0.215, "250 K": 0.247, "300 K": 0.272, "400 K": 0.303, "500 K": 0.321, "600 K": 0.332}, "vibrational_entropy_at_300_k_j_per_k_and_mole_of_atoms": 20.3, "zero_point_energy_mev_per_atom": 68.1}, "vibrations": {"method": "Our sums over the same harmonic r²SCAN+rVV10 modes and Allen–Feldman diffusivities of our DFT code, with the cells pooled. A participation ratio is 1 where all atoms share a mode's energy equally.", "known_error": "They weren't checked against measurements. In four cells of various glasses, VASP's wavenumbers agreed within about 5 cm⁻¹ (root mean square). So small a cell describes the lowest band poorly, and overstates a localised mode's participation ratio.", "columns": ["per cent of the modes", "their mean diffusivity in mm²/s", "per cent of the conductivity at 300 K", "their mean participation ratio at Γ", "per cent of the infrared intensity at Γ, by the Born charges of every cell"], "by_wavenumber_per_cm": {"0 to 50": [1.9, 0.756, 5.7, 0.19, 0.1], "50 to 100": [8.5, 0.449, 14.9, 0.25, 0.7], "100 to 150": [10.2, 0.379, 14.9, 0.27, 1.4], "150 to 200": [9.2, 0.329, 11.3, 0.33, 3.2], "200 to 250": [8.2, 0.243, 7.2, 0.35, 6.2], "250 to 300": [6.7, 0.261, 6.0, 0.36, 11.2], "300 to 350": [6.4, 0.306, 6.4, 0.33, 15.4], "350 to 400": [6.5, 0.321, 6.4, 0.33, 12.3], "400 to 450": [6.6, 0.33, 6.2, 0.33, 11.3], "450 to 500": [6.8, 0.297, 5.3, 0.32, 10.3], "500 to 550": [6.6, 0.29, 4.6, 0.3, 8.3], "550 to 600": [5.4, 0.294, 3.5, 0.28, 6.4], "600 to 650": [4.6, 0.302, 2.8, 0.27, 4.2], "650 to 700": [3.3, 0.325, 1.9, 0.29, 2.9], "700 to 750": [3.2, 0.296, 1.5, 0.26, 2.1], "750 to 800": [3.1, 0.221, 1.0, 0.19, 1.5], "800 to 850": [1.6, 0.108, 0.2, 0.1, 1.1], "850 to 900": [1.0, 0.052, 0.1, 0.05, 1.0], "900 to 950": [0.2, 0.142, 0.0, 0.03, 0.4], "950 to 1000": [0.1, 0.031, 0.0, 0.02, 0.1]}}, "dielectric_response": {"method": "Perturbation theory in r²SCAN+rVV10 by our DFT code, on a shifted 2×2×2 mesh, with the ions' part from the harmonic modes at Γ. One soft mode can dominate that part in a cell, so these are medians over every cell.", "known_error": "These weren't themselves checked against measurements. In 356 oxide cells both constants were a median 2% above those of a method in VASP, whose static constant erred by about 25% against measured oxides. That one was 1.6 to 1.8 times too high for five of nine films with much La or Zr, and only 0.4 to 0.6 of the four highest measured constants, those of Nb₂O₅, SrTa₂O₆, LaLuO₃ and a bismuth borate.", "electronic_dielectric_constant": 4.45, "static_dielectric_constant": 20.1, "mean_born_charges_e": {"Hf": 5.07, "O": -2.5, "Ta": 5.84}}, "run_times": ["r²SCAN+rVV10 relaxation, perturbation theory with a field and Allen–Feldman sums in our DFT code, 6 runs (97 to 101 atoms): 688 to 924 s each on 16 vCPUs (AMD EPYC)."]}